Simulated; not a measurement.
{"formula": "ScSnTe3", "space_group": "P2_1/m", "property": "Bader charges", "method": {"name": "r²SCAN+rVV10, with Bader's analysis of the density", "program": "our DFT code", "known_error": "In our tests on over 100 crystals, our DFT code's and VASP's mean charges of an element differed by 0.01 e in the median, and by about 0.3 e at most, in perchlorates, where our DFT code's match a calculation with all the electrons."}, "notes": ["Sites are numbered by element in the order of the structure's list, and are given only where an element's atoms differ by 0.05 e or more.", "A Bader charge is not an oxidation state: in a salt it's usually smaller, and in an alloy it also counts how the atoms share the space.", "Our own script averages the atoms' charges, and gives any maximum of the density on a bond between two like atoms of a non-metal or metalloid to those atoms.", "Electrons between the atoms, as in an electride, count as an atom's unless the density has a maximum there.", "The values leave out spin–orbit coupling."], "values": {"mean_charges_e": {"Sc": 1.67, "Sn": 0.77, "Te": -0.81}, "charges_of_unlike_sites_e": {"Te1": -0.81, "Te2": -0.6, "Te3": -1.02}, "mean_basin_volumes_Å3": {"Sc": 11.9, "Sn": 23.5, "Te": 41.0}}, "structure": {"cell": {"a": 7.439, "b": 4.144, "c": 10.272, "beta": 90.45}, "sites": [["Sc", "2e", 0.0728, 0.25, 0.3272], ["Sn", "2e", 0.4257, 0.25, 0.705], ["Te", "2e", 0.0805, 0.25, 0.8332], ["Te", "2e", 0.3828, 0.25, 0.1545], ["Te", "2e", 0.7593, 0.25, 0.5022]], "relaxed_in": "r²SCAN+rVV10", "starting_structure": "a calculated one from the Alexandria database"}, "ground_state": {"method": "r²SCAN+rVV10", "program": "our DFT code", "energy_above_hull_meV_per_atom": 49, "magnetic_order": "none"}, "run_times": {"this_property": ["Our DFT code, r²SCAN+rVV10 single point with Bader charges (10 atoms, 270 k-points): 21 s on 16 vCPUs (AMD EPYC)."]}}